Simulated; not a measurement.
{"property": "migration barrier of a dopant or an impurity", "host": "Si2N2O", "host_structure": "orthorhombic", "guest": "La", "defect": "interstitial La", "charge": 3, "unpaired_electrons": 0, "choice_of_charge": "Only this charge was tried. It needn't be the stable one at a given Fermi level.", "definition": "The highest point of the lowest path that was found on which the guest can travel without end in at least one direction, counted from the defect's lowest form (a form is a relaxed local minimum), at a fixed charge and spin. As for diffusion in equilibrium, the path needn't pass through that form, though a guest that starts there has to get out of it first. The guest may take a host atom's site while that atom stays beside it (within 3.3 Å for the lowest form, unless the path has a lower one, and about 4.7 Å on the way, or 0.3 Å more in the larger cell). It leaves out the energy to form the defect, and any trapping at others.", "method": "Plane-wave PAW DFT in our DFT code, on the host's r²SCAN lattice, with the supercell fixed and all atoms free. Forms were relaxed from many starts and joined by climbing-image elastic bands, in r²SCAN at 420 eV, in 80 sites with one mean-value k-point. The search then went on from its low forms and hops in 240 sites with the Γ point. In all it took 69 relaxations and 18 bands in r²SCAN. r²SCAN's barrier is from single points on the deciding structures, at 520 eV with one mean-value k-point. HSE06's adds to each of those the change from r²SCAN to HSE06 in the 80-site cell, where both relaxed the forms and the bands. HSE06 had no search of its own. The barrier has no spin polarisation. Single points at 420 eV, with the searches' k-points, then tested the lowest form and the highest saddle against r²SCAN's triplet and, if that lay under 2.5 eV above, against a start with opposite spins. Warnings about magnetism can come from those. A charged cell has a uniform background, and no correction, which would nearly cancel in a barrier. There is no zero-point, thermal, spin–orbit or added dispersion term.", "known_errors": "Against measured barriers of interstitials, r²SCAN missed 13 in covalent semiconductors, mostly silicon, by 0.11 eV on average (at worst 0.75 too low); 5 of H, Li and He in TiO₂, SnO₂ and In₂O₃ by 0.42 eV on average (at worst 1.15 too low); and 10 loosely measured ones, most in nitrides, by 0.43 eV on average (at worst 1.15 too low). HSE06 did about as well. None was of a halogen or in HfO₂, ZrO₂ or Al₂O₃, and a measured barrier can include trapping or be along a harder direction. The search can miss a lower form or path. A second one, with other random starts and twice the effort, moved 3 of 97 barriers by over 0.1 eV. VASP, on the same structures, came within 0.02 eV of 18 r²SCAN barriers of closed-shell defects in hosts with a gap, on average, and 0.11 at worst.", "migration_barrier_eV": {"r2SCAN": 1.66, "HSE06": 1.68}, "r2SCAN_barrier_is_for_travel": "along [0 0 1]", "directions": {"about": "These are r²SCAN's as relaxed, and those by extent count from form A. Directions and planes are in the conventional cell, and stand for their equivalents, which together may span more dimensions than one path does. All but the lowest had a lighter search, and so are upper bounds.", "r2SCAN_barriers_by_extent_of_travel_eV": {"along [0 0 1]": 1.66}}, "path": {"about": "Structures and energies here are r²SCAN's as relaxed, before the final single points, and energies count from form A. A letter stands for all of a form's copies by symmetry, and a hop may be taken either way. Up to five of the lowest forms are listed, with those on the path. Other atoms than those named may lie well off their sites.", "forms": {"A": {"r2SCAN_energy_eV": 0.0, "is": "La between the sites. Nearest to the guest are 3 O at 2.36 to 2.54 Å, 2 N at 2.57 Å and 4 N at 2.79 to 2.92 Å."}}, "hops": [{"hop": 1, "between": ["A", "A"], "largest_moves": "La by 2.7 Å", "r2SCAN_energies_along_it_eV": [0.0, 0.24, 1.21, 1.66, 1.23, 0.34, 0.0], "is_the_highest": true}], "a_sequence_of_hops_that_repeats": [1], "at_the_highest_saddle": "Nearest to the guest are 2 O at 2.28 to 2.32 Å and 4 N at 2.55 to 2.68 Å."}, "r2SCAN_as_relaxed_by_sites_in_the_supercell_eV": {"80": 1.58, "240": 1.66, "80, for the larger cell's form and saddle": 1.58}, "structures": {"about": "The cells are the host's r²SCAN ones. The atoms are those within 4.5 Å of the guest, in Å from it, as r²SCAN relaxed them. The saddle needn't lie beside the lowest form.", "space_group": "Cmc2_1 (36)", "conventional_cell_ang": [[8.884, 0.0, 0.0], [0.0, 5.501, 0.0], [0.0, 0.0, 4.856]], "supercell_ang": [[8.884, 11.003, 0.0], [8.884, -11.003, 0.0], [8.884, 0.0, -14.568]], "lowest_form": ["La 0.00 0.00 0.00", "O 0.00 2.36 -0.19", "O 0.00 -1.00 2.21", "O 0.00 -0.92 -2.37", "N -2.02 -1.41 -0.72", "N 2.02 -1.41 -0.72", "N 2.38 1.28 -0.72", "N -2.38 1.28 -0.72", "N -2.40 -0.03 1.66", "N 2.40 -0.03 1.66", "O 0.00 -2.97 -0.17", "Si -3.00 -0.19 0.04", "Si 3.00 -0.19 0.04", "Si 1.65 2.68 0.04", "Si -1.65 2.68 0.04", "Si -1.63 -1.32 -2.43", "Si 1.63 -1.32 -2.43", "Si -1.62 -1.34 2.52", "Si 1.62 -1.34 2.52", "Si 1.62 -2.96 0.05", "Si -1.62 -2.96 0.05", "N 1.95 2.72 1.71", "N -1.95 2.72 1.71", "N -1.97 -2.81 1.72", "N 1.97 -2.81 1.72", "Si 2.85 1.48 -2.41", "Si -2.85 1.48 -2.41", "N -2.48 -0.04 -3.16", "N 2.48 -0.04 -3.16", "Si -2.87 1.48 2.48", "Si 2.87 1.48 2.48"], "highest_saddle": ["La 0.00 0.00 0.00", "O 0.00 -2.00 1.08", "O 0.00 1.71 -1.57", "N 2.37 -0.84 0.44", "N -2.37 -0.84 0.44", "N -1.89 1.86 0.40", "N 1.89 1.86 0.40", "Si -1.68 1.92 -1.33", "Si 1.68 1.92 -1.33", "Si 1.67 -2.24 1.27", "Si -1.67 -2.24 1.27", "N -2.41 0.52 -1.98", "N 2.41 0.52 -1.98", "Si -2.92 0.67 1.22", "Si 2.92 0.67 1.22", "Si 2.88 -1.00 -1.25", "Si -2.88 -1.00 -1.25", "N 1.88 -2.20 -1.96", "N -1.88 -2.20 -1.96", "O 0.00 1.40 3.26", "N -2.48 0.50 2.85", "N 2.48 0.50 2.85", "O 0.00 3.71 0.92", "Si -1.57 3.44 1.19", "Si 1.57 3.44 1.19", "N -2.02 -3.65 0.43", "N 2.02 -3.65 0.43", "N 1.99 -2.28 2.91", "N -1.99 -2.28 2.91", "O 0.00 -1.71 -3.88", "Si 1.58 -3.77 -1.23", "Si -1.58 -3.77 -1.23", "O 0.00 -4.06 -1.40", "Si -1.57 1.76 3.62", "Si 1.57 1.76 3.62", "N -2.03 3.37 -2.05", "N 2.03 3.37 -2.05"]}, "warnings_in_any_run_including_those_set_aside": {"cutoff_below_recommended": "The cutoff of 420 eV is below the recommended 500 eV.", "neb_end_point": "The last end point is at least 6.990 eV higher than another geometry on the same side of the energy maximum, so the barrier from this end point is underestimated."}, "run_times": ["a first look at one charge, with several r²SCAN relaxations side by side, in our DFT code (81 atoms): 111 s on 16 vCPUs (AMD EPYC).", "a stretch of the search, which is many r²SCAN relaxations and elastic bands, in our DFT code, 2 runs (81 to 241 atoms): 1,180 to 1,225 s each on 16 vCPUs (AMD EPYC).", "r²SCAN single point, in our DFT code, 2 runs (81 atoms): 14 to 16 s each on 16 vCPUs (AMD EPYC).", "r²SCAN single point, at the higher cutoff and on the finer mesh, in our DFT code, 2 runs (241 atoms): 36 to 44 s each on 16 vCPUs (AMD EPYC).", "relaxations in r²SCAN and then in HSE06, in our DFT code (81 atoms): 46 s on 16 vCPUs (AMD EPYC).", "elastic bands in r²SCAN and then in HSE06, with their ends' relaxations, in our DFT code (81 atoms): 217 s on 16 vCPUs (AMD EPYC).", "HSE06 single point, in our DFT code (81 atoms): 25 s on 16 vCPUs (AMD EPYC).", "r²SCAN single points that test a closed shell against spin-polarised states, in our DFT code, 3 runs (81 to 241 atoms): 25 to 138 s each on 16 vCPUs (AMD EPYC)."]}